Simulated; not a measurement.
{"formula": "SrCaCdAs2", "space_group": "Cmc2_1", "property": "band gap", "method": {"name": "HSE06, without phonons or spin–orbit coupling, but for the values that name the coupling", "program": "dft", "known_error": "In our tests on 150 semiconductors to which it gave 1 to 4 eV, HSE06 missed the measured gap by 0.3 eV on average, and was up to about 1 eV too narrow in ionic ones."}, "notes": ["In our tests on 16 gaps under 4 eV, HSE06 with the coupling was 0.2 eV narrower than measured on average, and it can be 1 eV narrower in an ionic crystal."], "values": {"band_gap_eV": 1.38, "gap_type": "direct", "valence_top_at": "Γ", "conduction_bottom_at": "Γ", "least_direct_gap_eV": 1.38, "band_gap_with_spin_orbit_eV": 1.31}, "structure": {"cell": {"a": 4.375, "b": 17.137, "c": 7.018}, "sites": [["Sr", "4a", 0, 0.1983, 0], ["Ca", "4a", 0, 0.0275, 0.317], ["Cd", "4a", 0, 0.4022, 0.1484], ["As", "4a", 0, 0.1736, 0.5344], ["As", "4a", 0, 0.4402, 0.5297]], "relaxed_in": "r²SCAN+rVV10", "starting_structure": "a calculated one, made by putting other elements into a structure from the Materials Project or the Crystallography Open Database and relaxing it with the learned potential PET-OMat"}, "ground_state": {"method": "r²SCAN+rVV10", "program": "dft", "energy_above_hull_meV_per_atom": 0, "band_gap_eV": 1.15, "magnetic_order": "none"}, "notes_on_the_results": {"notes": ["The gap with spin–orbit coupling is HSE06's, less the 0.07 eV that the coupling takes from the gap in r²SCAN on this structure."]}, "run_times": {"this_property": ["HSE06 single point with band energies (10 atoms, 72 k-points, bands at 2 k-points): 70 s on 16 vCPUs (Intel Xeon).", "r²SCAN single point, 2 runs (10 atoms): 16 s (40 k-points) and 42 s (162 k-points) on 4 vCPUs (Intel Xeon).", "r²SCAN single point with band energies, 2 runs (10 atoms, 40 k-points): 14 s (bands at 4 k-points) and 58 s (bands at 62 k-points) on 4 vCPUs (Intel Xeon).", "r²SCAN+SOC single point with band energies (10 atoms, 40 k-points, with a search for the band edges over many further k-points): 45 s on 16 vCPUs (Intel Xeon).", "Together these used 39 vCPU-minutes.", "Of these, the runs added for a study of the band edges with spin–orbit coupling (methods run: r²SCAN, r²SCAN+SOC) used 21 vCPU-minutes.", "A calculation may also rest on runs that weren't added for it."]}}